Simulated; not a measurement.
{"material": "amorphous Dy₂Mg₂O₅ on GaN", "family": "amorphous insulators on GaN and silicon carbide", "design": {"channel": "GaN", "host": "Dy", "guest": "Mg", "share": 0.5, "nitrogen": 0}, "what": "one periodic stack of amorphous Dy₂Mg₂O₅ and GaN(0001), with two interfaces", "formula": "Dy26Ga120Mg26H18N120O74", "method": "Quenched from the melt with the learned potential PET-MAD, and partly relaxed in r²SCAN (our DFT code) with the channel's inner planes held. The barriers use this stack's line-up, HSE06 edges for the channel, and dielectric-dependent PBE0 edges for the vibrating glass. The channel is two mirrored halves, whose backs are capped with hydrogen and face each other across a gap.", "check_against_measurements": {"summary": "Barriers for holes were compared with 18 photoemission values from three groups, mostly of simple oxides on GaN. A change of insulator within one group's values was 0.63 eV off, against 1.03 eV for predicting no change, but among the metal oxides alone it was hardly better than predicting no change. Barriers for electrons failed the same check (1.6 eV off, no better than no change), and oxynitrides, the interface's own dipole and the other properties are unchecked.", "properties": {"barrier for holes": {"bar": "missed, with an error in a change of 0.63 eV, where 0.5 was allowed and predicting no change gives 1.03", "least_change_taken_as_resolved": "0.65 eV"}}, "failed": {"barrier for electrons": "an error in a change of 1.63 eV, against a bar of 0.50 and 1.60 for predicting no change"}}, "known_limit": "Against 12 measured cases on GaN and SiC, ten of this method's conduction edges were within about 0.8 eV, as often high as low. MgO's was about 3 eV too low, and that of an oxide of Al and Ti 1.5 eV too high. So a change in the barrier for electrons between insulators was no better than predicting none. Where our DFT code holds a lanthanide's 4f shell in the core, it uses pslibrary's PAW files with an added f projector. That projector was set by agreement with VASP, so a repeat in VASP isn't wholly independent.", "caveats": ["The learned potential treated Dy as Y. DFT has Dy with its 4f shell in the core, so the edges leave out any 4f levels.", "By our own rule, a cell is partly crystallised if its cations' strongest Bragg peak is over half a perfect crystal's. Glassy ones have 0.15 to 0.4 of it, and some lie between.", "The hybrid's gaps of these glasses can miss those of real films by about 2 eV either way. Silica's is 9.9 eV against a measured 8.9 (Afanas'ev and Stesmans, 2000), and MgO's barriers on GaN are 2.3 eV for holes and 0.1 for electrons, against a measured 1.2 and 2.8 (Supardan and colleagues, 2019)."], "against_photoemission": "This very pair wasn't compared. In the check's MgO on GaN, the insulator's conduction edge over the channel's valence edge is 2.91 eV below one group's measured value, and the barrier for holes is 1.12 eV above one group's measured value. This design may miss by another amount.", "quench_ps": 13.8, "partly_crystallised": false, "strongest_bragg_peak_of_the_cations": 0.26, "barriers_ev": {"electrons": 1.188, "holes": 1.244}, "r2scan_gap_at_one_k_point_ev": 1.971, "largest_force_left_ev_angstrom": 0.118, "structure_from_learned_potential": {"lattice_angstrom": [[9.567, 5.524, 0.0], [-9.567, 5.524, 0.0], [0.0, 0.0, 46.93]], "sites_fractional": [["Ga", 0.0011, 0.5015, 0.5889], ["Ga", 0.1677, 0.8359, 0.599], ["Ga", 0.0021, 0.0041, 0.5968], ["Ga", 0.1659, 0.3337, 0.5963], ["Ga", 0.3319, 0.6679, 0.5971], ["Ga", 0.3284, 0.169, 0.6008], ["Ga", 0.4948, 0.5037, 0.6013], ["Ga", 0.6687, 0.8397, 0.5987], ["Ga", 0.4998, 0.003, 0.5903], ["Ga", 0.6594, 0.3377, 0.5993], ["Ga", 0.8379, 0.6701, 0.5986], ["Ga", 0.833, 0.1654, 0.5994], ["N", 0.1668, 0.6693, 0.5829], ["N", 0.3332, 0.0041, 0.5843], ["N", 0.1679, 0.1685, 0.583], ["N", 0.333, 0.5024, 0.5835], ["N", 0.5012, 0.8363, 0.5836], ["N", 0.4946, 0.3359, 0.5856], ["N", 0.6675, 0.6692, 0.586], ["N", 0.8327, 0.0035, 0.5836], ["N", 0.6672, 0.1728, 0.585], ["N", 0.8314, 0.5005, 0.5843], ["N", 0.0022, 0.8347, 0.5839], ["N", 0.9956, 0.3316, 0.5833], ["Ga", 0.169, 0.6692, 0.5413], ["Ga", 0.3313, 0.0011, 0.5422], ["Ga", 0.1672, 0.1664, 0.5423], ["Ga", 0.3342, 0.4999, 0.5426], ["Ga", 0.5008, 0.8322, 0.5417], ["Ga", 0.4979, 0.3336, 0.5437], ["Ga", 0.666, 0.6664, 0.5437], ["Ga", 0.8332, 0.0001, 0.5425], ["Ga", 0.669, 0.1696, 0.5423], ["Ga", 0.8309, 0.5003, 0.5417], ["Ga", 0.0001, 0.8334, 0.5427], ["Ga", 0.9997, 0.3309, 0.5414], ["N", 0.0, 0.5, 0.5289], ["N", 0.1667, 0.8333, 0.5289], ["N", 0.0, 0.0, 0.5289], ["N", 0.1667, 0.3333, 0.5289], ["N", 0.3333, 0.6667, 0.5289], ["N", 0.3333, 0.1667, 0.5289], ["N", 0.5, 0.5, 0.5289], ["N", 0.6667, 0.8333, 0.5289], ["N", 0.5, 0.0, 0.5289], ["N", 0.6667, 0.3333, 0.5289], ["N", 0.8333, 0.6667, 0.5289], ["N", 0.8333, 0.1667, 0.5289], ["Ga", 0.0, 0.5, 0.4872], ["Ga", 0.1667, 0.8333, 0.4872], ["Ga", 0.0, 0.0, 0.4872], ["Ga", 0.1667, 0.3333, 0.4872], ["Ga", 0.3333, 0.6667, 0.4872], ["Ga", 0.3333, 0.1667, 0.4872], ["Ga", 0.5, 0.5, 0.4872], ["Ga", 0.6667, 0.8333, 0.4872], ["Ga", 0.5, 0.0, 0.4872], ["Ga", 0.6667, 0.3333, 0.4872], ["Ga", 0.8333, 0.6667, 0.4872], ["Ga", 0.8333, 0.1667, 0.4872], ["N", 0.1667, 0.6667, 0.4735], ["N", 0.3333, 1.0, 0.4735], ["N", 0.1667, 0.1667, 0.4735], ["N", 0.3333, 0.5, 0.4735], ["N", 0.5, 0.8333, 0.4735], ["N", 0.5, 0.3333, 0.4735], ["N", 0.6667, 0.6667, 0.4735], ["N", 0.8333, 1.0, 0.4735], ["N", 0.6667, 0.1667, 0.4735], ["N", 0.8333, 0.5, 0.4735], ["N", 0.0, 0.8333, 0.4735], ["N", 1.0, 0.3333, 0.4735], ["Ga", 0.1667, 0.6667, 0.4318], ["Ga", 0.3333, 1.0, 0.4318], ["Ga", 0.1667, 0.1667, 0.4318], ["Ga", 0.3333, 0.5, 0.4318], ["Ga", 0.5, 0.8333, 0.4318], ["Ga", 0.5, 0.3333, 0.4318], ["Ga", 0.6667, 0.6667, 0.4318], ["Ga", 0.8333, 1.0, 0.4318], ["Ga", 0.6667, 0.1667, 0.4318], ["Ga", 0.8333, 0.5, 0.4318], ["Ga", 0.0, 0.8333, 0.4318], ["Ga", 1.0, 0.3333, 0.4318], ["N", 0.0, 0.5, 0.4182], ["N", 0.1667, 0.8333, 0.4182], ["N", 0.0, 0.0, 0.4182], ["N", 0.1667, 0.3333, 0.4182], ["N", 0.3333, 0.6667, 0.4182], ["N", 0.3333, 0.1667, 0.4182], ["N", 0.5, 0.5, 0.4182], ["N", 0.6667, 0.8333, 0.4182], ["N", 0.5, 0.0, 0.4182], ["N", 0.6667, 0.3333, 0.4182], ["N", 0.8333, 0.6667, 0.4182], ["N", 0.8333, 0.1667, 0.4182], ["Ga", 0.0, 0.5, 0.3765], ["Ga", 0.1667, 0.8333, 0.3765], ["Ga", 0.0, 0.0, 0.3765], ["Ga", 0.1667, 0.3333, 0.3765], ["Ga", 0.3333, 0.6667, 0.3765], ["Ga", 0.3333, 0.1667, 0.3765], ["Ga", 0.5, 0.5, 0.3765], ["Ga", 0.6667, 0.8333, 0.3765], ["Ga", 0.5, 0.0, 0.3765], ["Ga", 0.6667, 0.3333, 0.3765], ["Ga", 0.8333, 0.6667, 0.3765], ["Ga", 0.8333, 0.1667, 0.3765], ["N", 0.1667, 0.6667, 0.3629], ["N", 0.3333, 1.0, 0.3629], ["N", 0.1667, 0.1667, 0.3629], ["N", 0.3333, 0.5, 0.3629], ["N", 0.5, 0.8333, 0.3629], ["N", 0.5, 0.3333, 0.3629], ["N", 0.6667, 0.6667, 0.3629], ["N", 0.8333, 1.0, 0.3629], ["N", 0.6667, 0.1667, 0.3629], ["N", 0.8333, 0.5, 0.3629], ["N", 0.0, 0.8333, 0.3629], ["N", 1.0, 0.3333, 0.3629], ["H", 0.3333, 1.0, 0.3411], ["H", 0.1667, 0.1667, 0.3411], ["H", 0.3333, 0.5, 0.3411], ["H", 0.5, 0.8333, 0.3411], ["H", 0.6667, 0.6667, 0.3411], ["H", 0.6667, 0.1667, 0.3411], ["H", 0.8333, 0.5, 0.3411], ["H", 0.0, 0.8333, 0.3411], ["H", 1.0, 0.3333, 0.3411], ["Ga", 0.999, 0.4979, 0.9996], ["Ga", 0.1723, 0.8313, 0.9999], ["Ga", 0.0025, 0.9986, 0.0014], ["Ga", 0.1686, 0.3291, 0.0016], ["Ga", 0.332, 0.6594, 0.9989], ["Ga", 0.3374, 0.1626, 0.0003], ["Ga", 0.5067, 0.4984, 0.9991], ["Ga", 0.6688, 0.8297, 0.9981], ["Ga", 0.498, 0.9955, 0.9992], ["Ga", 0.6653, 0.3309, 0.0003], ["Ga", 0.8345, 0.6688, 0.9988], ["Ga", 0.8306, 0.1641, 0.0007], ["N", 0.1676, 0.6621, 0.0133], ["N", 0.3354, 0.9954, 0.0144], ["N", 0.1692, 0.1638, 0.0145], ["N", 0.3361, 0.4971, 0.0133], ["N", 0.5, 0.8285, 0.012], ["N", 0.5009, 0.3309, 0.0141], ["N", 0.6701, 0.6677, 0.0135], ["N", 0.8331, 0.9978, 0.0134], ["N", 0.6639, 0.1624, 0.0136], ["N", 0.8335, 0.5004, 0.013], ["N", 0.0038, 0.8312, 0.0134], ["N", 0.9997, 0.331, 0.0134], ["Ga", 0.1671, 0.6662, 0.055], ["Ga", 0.3337, 0.9994, 0.0555], ["Ga", 0.1674, 0.1663, 0.0557], ["Ga", 0.3344, 0.5002, 0.055], ["Ga", 0.5002, 0.8327, 0.0544], ["Ga", 0.5, 0.3332, 0.0553], ["Ga", 0.6673, 0.6671, 0.0549], ["Ga", 0.8328, 0.9993, 0.0551], ["Ga", 0.6658, 0.1659, 0.0552], ["Ga", 0.8335, 0.5005, 0.0549], ["Ga", 0.0005, 0.8325, 0.055], ["Ga", 1.0, 0.3333, 0.0553], ["N", 0.0, 0.5, 0.069], ["N", 0.1667, 0.8333, 0.069], ["N", 0.0, 0.0, 0.069], ["N", 0.1667, 0.3333, 0.069], ["N", 0.3333, 0.6667, 0.069], ["N", 0.3333, 0.1667, 0.069], ["N", 0.5, 0.5, 0.069], ["N", 0.6667, 0.8333, 0.069], ["N", 0.5, 0.0, 0.069], ["N", 0.6667, 0.3333, 0.069], ["N", 0.8333, 0.6667, 0.069], ["N", 0.8333, 0.1667, 0.069], ["Ga", 0.0, 0.5, 0.1107], ["Ga", 0.1667, 0.8333, 0.1107], ["Ga", 0.0, 0.0, 0.1107], ["Ga", 0.1667, 0.3333, 0.1107], ["Ga", 0.3333, 0.6667, 0.1107], ["Ga", 0.3333, 0.1667, 0.1107], ["Ga", 0.5, 0.5, 0.1107], ["Ga", 0.6667, 0.8333, 0.1107], ["Ga", 0.5, 0.0, 0.1107], ["Ga", 0.6667, 0.3333, 0.1107], ["Ga", 0.8333, 0.6667, 0.1107], ["Ga", 0.8333, 0.1667, 0.1107], ["N", 0.1667, 0.6667, 0.1243], ["N", 0.3333, 1.0, 0.1243], ["N", 0.1667, 0.1667, 0.1243], ["N", 0.3333, 0.5, 0.1243], ["N", 0.5, 0.8333, 0.1243], ["N", 0.5, 0.3333, 0.1243], ["N", 0.6667, 0.6667, 0.1243], ["N", 0.8333, 1.0, 0.1243], ["N", 0.6667, 0.1667, 0.1243], ["N", 0.8333, 0.5, 0.1243], ["N", 0.0, 0.8333, 0.1243], ["N", 1.0, 0.3333, 0.1243], ["Ga", 0.1667, 0.6667, 0.166], ["Ga", 0.3333, 1.0, 0.166], ["Ga", 0.1667, 0.1667, 0.166], ["Ga", 0.3333, 0.5, 0.166], ["Ga", 0.5, 0.8333, 0.166], ["Ga", 0.5, 0.3333, 0.166], ["Ga", 0.6667, 0.6667, 0.166], ["Ga", 0.8333, 1.0, 0.166], ["Ga", 0.6667, 0.1667, 0.166], ["Ga", 0.8333, 0.5, 0.166], ["Ga", 0.0, 0.8333, 0.166], ["Ga", 1.0, 0.3333, 0.166], ["N", 0.0, 0.5, 0.1797], ["N", 0.1667, 0.8333, 0.1797], ["N", 0.0, 0.0, 0.1797], ["N", 0.1667, 0.3333, 0.1797], ["N", 0.3333, 0.6667, 0.1797], ["N", 0.3333, 0.1667, 0.1797], ["N", 0.5, 0.5, 0.1797], ["N", 0.6667, 0.8333, 0.1797], ["N", 0.5, 0.0, 0.1797], ["N", 0.6667, 0.3333, 0.1797], ["N", 0.8333, 0.6667, 0.1797], ["N", 0.8333, 0.1667, 0.1797], ["Ga", 0.0, 0.5, 0.2214], ["Ga", 0.1667, 0.8333, 0.2214], ["Ga", 0.0, 0.0, 0.2214], ["Ga", 0.1667, 0.3333, 0.2214], ["Ga", 0.3333, 0.6667, 0.2214], ["Ga", 0.3333, 0.1667, 0.2214], ["Ga", 0.5, 0.5, 0.2214], ["Ga", 0.6667, 0.8333, 0.2214], ["Ga", 0.5, 0.0, 0.2214], ["Ga", 0.6667, 0.3333, 0.2214], ["Ga", 0.8333, 0.6667, 0.2214], ["Ga", 0.8333, 0.1667, 0.2214], ["N", 0.1667, 0.6667, 0.235], ["N", 0.3333, 1.0, 0.235], ["N", 0.1667, 0.1667, 0.235], ["N", 0.3333, 0.5, 0.235], ["N", 0.5, 0.8333, 0.235], ["N", 0.5, 0.3333, 0.235], ["N", 0.6667, 0.6667, 0.235], ["N", 0.8333, 1.0, 0.235], ["N", 0.6667, 0.1667, 0.235], ["N", 0.8333, 0.5, 0.235], ["N", 0.0, 0.8333, 0.235], ["N", 1.0, 0.3333, 0.235], ["H", 0.3333, 1.0, 0.2567], ["H", 0.1667, 0.1667, 0.2567], ["H", 0.3333, 0.5, 0.2567], ["H", 0.5, 0.8333, 0.2567], ["H", 0.6667, 0.6667, 0.2567], ["H", 0.6667, 0.1667, 0.2567], ["H", 0.8333, 0.5, 0.2567], ["H", 0.0, 0.8333, 0.2567], ["H", 1.0, 0.3333, 0.2567], ["Dy", 0.6502, 0.1639, 0.9335], ["Dy", 0.5563, 0.7221, 0.8162], ["O", 0.1591, 0.4795, 0.9042], ["O", 0.4246, 0.679, 0.6935], ["O", 0.4669, 0.1177, 0.9044], ["O", 0.2333, 0.0793, 0.7936], ["O", 0.951, 0.1236, 0.9117], ["O", 0.7559, 0.7789, 0.6865], ["Mg", 0.1646, 0.6609, 0.9394], ["O", 0.2693, 0.2393, 0.7424], ["Dy", 0.1112, 0.1269, 0.8833], ["Dy", 0.5008, 0.8191, 0.9342], ["O", 0.3884, 0.915, 0.731], ["Mg", 0.0254, 0.8434, 0.9457], ["O", 0.6806, 0.7604, 0.8538], ["O", 0.649, 0.4748, 0.8993], ["Mg", 0.0409, 0.6927, 0.6627], ["O", 0.6794, 0.8446, 0.9583], ["O", 0.6707, 0.37, 0.6378], ["O", 0.9338, 0.0996, 0.8504], ["Mg", 0.3086, 0.7448, 0.7112], ["Dy", 0.0802, 0.6936, 0.7676], ["O", 0.0037, 0.9976, 0.9617], ["O", 0.0935, 0.874, 0.749], ["O", 0.2681, 0.3032, 0.8565], ["O", 0.6702, 0.9651, 0.7307], ["O", 0.5161, 0.1185, 0.7733], ["Mg", 0.8456, 0.1072, 0.753], ["O", 0.2748, 0.8182, 0.7902], ["O", 0.2864, 0.2707, 0.9125], ["O", 0.8568, 0.6751, 0.6383], ["Dy", 0.7761, 0.0394, 0.6763], ["O", 0.9758, 0.0347, 0.7512], ["O", 0.2447, 0.3118, 0.6879], ["O", 0.8423, 0.3207, 0.9063], ["O", 0.8511, 0.6866, 0.9589], ["Mg", 0.1398, 0.164, 0.7745], ["Dy", 0.1257, 0.8146, 0.881], ["O", 0.1494, 0.3252, 0.6341], ["O", 0.0338, 0.3077, 0.7419], ["Mg", 0.7719, 0.0489, 0.8206], ["Mg", 0.1364, 0.1667, 0.6563], ["O", 0.7874, 0.8799, 0.8006], ["O", 0.3222, 0.7994, 0.9038], ["O", 0.1377, 0.9689, 0.9132], ["O", 0.3013, 0.1433, 0.6392], ["Mg", 0.997, 0.4913, 0.8879], ["O", 0.0618, 0.515, 0.6708], ["O", 0.7958, 0.7218, 0.7429], ["Dy", 0.694, 0.6821, 0.8933], ["O", 0.488, 0.5145, 0.6402], ["O", 0.8303, 0.5167, 0.6918], ["O", 0.3295, 0.1396, 0.9622], ["Dy", 0.3217, 0.0001, 0.6679], ["O", 0.9809, 0.0699, 0.6899], ["Mg", 0.7525, 0.5331, 0.7304], ["Mg", 0.8427, 0.8398, 0.6493], ["O", 0.4823, 0.6446, 0.9044], ["Mg", 0.8471, 0.0077, 0.9454], ["Dy", 0.4928, 0.9097, 0.7706], ["Dy", 0.9056, 0.8776, 0.8377], ["O", 0.3415, 0.6083, 0.8404], ["O", 0.9934, 0.0042, 0.6349], ["Dy", 0.8102, 0.5059, 0.9357], ["O", 0.4646, 0.6733, 0.7671], ["O", 0.1891, 0.8252, 0.6364], ["O", 0.0115, 0.6432, 0.9124], ["Dy", 0.8343, 0.3567, 0.6594], ["Mg", 0.2965, 0.2028, 0.8259], ["O", 0.7855, 0.2246, 0.6969], ["Mg", 0.3975, 0.3133, 0.71], ["Mg", 0.9114, 0.8519, 0.7735], ["O", 0.9992, 0.4961, 0.9597], ["O", 0.1804, 0.826, 0.9601], ["Mg", 0.3203, 0.6346, 0.8831], ["O", 0.0659, 0.5729, 0.8512], ["O", 0.1696, 0.3146, 0.9618], ["Dy", 0.6036, 0.7181, 0.725], ["Dy", 0.1577, 0.3974, 0.8352], ["O", 0.2196, 0.3308, 0.7985], ["Mg", 0.8158, 0.1282, 0.8817], ["Dy", 0.9725, 0.4376, 0.7168], ["Dy", 0.9667, 0.882, 0.7132], ["O", 0.1211, 0.8504, 0.6893], ["O", 0.8076, 0.1808, 0.7886], ["Dy", 0.0072, 0.3242, 0.9365], ["O", 0.5253, 0.5066, 0.9608], ["O", 0.8233, 0.1769, 0.6381], ["Dy", 0.4885, 0.9923, 0.8694], ["O", 0.8964, 0.7148, 0.8659], ["O", 0.1712, 0.6034, 0.7351], ["Mg", 0.5615, 0.0707, 0.7112], ["O", 0.1116, 0.5146, 0.7951], ["O", 0.3436, 0.6751, 0.6349], ["O", 0.5573, 0.9099, 0.8156], ["O", 0.4622, 0.2009, 0.8429], ["Dy", 0.3188, 0.059, 0.7504], ["O", 0.4289, 0.1528, 0.7057], ["O", 0.8832, 0.4906, 0.7521], ["O", 0.131, 0.9926, 0.8506], ["Mg", 0.1055, 0.2071, 0.7185], ["Dy", 0.6614, 0.5369, 0.6671], ["Mg", 0.2029, 0.9216, 0.8165], ["Dy", 0.358, 0.4709, 0.9363], ["Mg", 0.2342, 0.6937, 0.8248], ["O", 0.489, 0.9877, 0.9588], ["Dy", 0.4576, 0.2927, 0.885], ["O", 0.6765, 0.3286, 0.9612], ["O", 0.5703, 0.4971, 0.7117], ["Mg", 0.4974, 0.7976, 0.6581], ["Mg", 0.1795, 0.1498, 0.9457], ["Mg", 0.9104, 0.5956, 0.8338], ["Mg", 0.3261, 0.9967, 0.938], ["Dy", 0.2739, 0.4928, 0.6629], ["O", 0.3225, 0.6438, 0.9585], ["O", 0.2865, 0.863, 0.8477], ["O", 0.8238, 0.1597, 0.9607], ["O", 0.9884, 0.7676, 0.8061], ["Dy", 0.2405, 0.4814, 0.7639], ["O", 0.7952, 0.4283, 0.8123], ["O", 0.519, 0.9738, 0.6726], ["O", 0.6434, 0.9919, 0.9039], ["Dy", 0.6289, 0.2197, 0.8138], ["O", 0.6792, 0.8627, 0.638], ["O", 0.6955, 0.1334, 0.8497], ["Mg", 0.9053, 0.386, 0.7855]]}, "structure_after_r2scan": {"lattice_angstrom": [[9.567, 5.524, 0.0], [-9.567, 5.524, 0.0], [0.0, 0.0, 46.93]], "sites_fractional": [["Ga", 0.0015, 0.5014, 0.5894], ["Ga", 0.1669, 0.8345, 0.5995], ["Ga", 0.0022, 0.0044, 0.5971], ["Ga", 0.1657, 0.3334, 0.5967], ["Ga", 0.3319, 0.6674, 0.5974], ["Ga", 0.3279, 0.1682, 0.6011], ["Ga", 0.4943, 0.5032, 0.6017], ["Ga", 0.6684, 0.8397, 0.5991], ["Ga", 0.4998, 0.0027, 0.5912], ["Ga", 0.6595, 0.3382, 0.5998], ["Ga", 0.8376, 0.6701, 0.5989], ["Ga", 0.8329, 0.1654, 0.5999], ["N", 0.1672, 0.6692, 0.5831], ["N", 0.3327, 0.0033, 0.5847], ["N", 0.1679, 0.1683, 0.5833], ["N", 0.3328, 0.502, 0.5837], ["N", 0.5012, 0.8361, 0.5838], ["N", 0.4945, 0.3356, 0.5858], ["N", 0.6672, 0.6691, 0.5862], ["N", 0.8325, 0.0035, 0.5838], ["N", 0.6672, 0.173, 0.5853], ["N", 0.8318, 0.5008, 0.5845], ["N", 0.002, 0.8347, 0.5842], ["N", 0.9956, 0.3313, 0.5834], ["Ga", 0.1689, 0.6692, 0.5416], ["Ga", 0.3314, 0.0011, 0.5425], ["Ga", 0.1673, 0.1665, 0.5426], ["Ga", 0.3342, 0.4998, 0.5428], ["Ga", 0.5009, 0.8324, 0.542], ["Ga", 0.4978, 0.3337, 0.544], ["Ga", 0.666, 0.6664, 0.544], ["Ga", 0.8333, 0.0002, 0.5428], ["Ga", 0.6687, 0.1695, 0.5427], ["Ga", 0.831, 0.5005, 0.5421], ["Ga", 0.0001, 0.8335, 0.543], ["Ga", 0.9997, 0.3308, 0.5417], ["N", 0.0, 0.5, 0.5289], ["N", 0.1667, 0.8333, 0.5289], ["N", 0.0, 0.0, 0.5289], ["N", 0.1667, 0.3333, 0.5289], ["N", 0.3333, 0.6667, 0.5289], ["N", 0.3333, 0.1667, 0.5289], ["N", 0.5, 0.5, 0.5289], ["N", 0.6667, 0.8333, 0.5289], ["N", 0.5, 0.0, 0.5289], ["N", 0.6667, 0.3333, 0.5289], ["N", 0.8333, 0.6667, 0.5289], ["N", 0.8333, 0.1667, 0.5289], ["Ga", 0.0, 0.5, 0.4872], ["Ga", 0.1667, 0.8333, 0.4872], ["Ga", 0.0, 0.0, 0.4872], ["Ga", 0.1667, 0.3333, 0.4872], ["Ga", 0.3333, 0.6667, 0.4872], ["Ga", 0.3333, 0.1667, 0.4872], ["Ga", 0.5, 0.5, 0.4872], ["Ga", 0.6667, 0.8333, 0.4872], ["Ga", 0.5, 0.0, 0.4872], ["Ga", 0.6667, 0.3333, 0.4872], ["Ga", 0.8333, 0.6667, 0.4872], ["Ga", 0.8333, 0.1667, 0.4872], ["N", 0.1667, 0.6667, 0.4735], ["N", 0.3333, 1.0, 0.4735], ["N", 0.1667, 0.1667, 0.4735], ["N", 0.3333, 0.5, 0.4735], ["N", 0.5, 0.8333, 0.4735], ["N", 0.5, 0.3333, 0.4735], ["N", 0.6667, 0.6667, 0.4735], ["N", 0.8333, 1.0, 0.4735], ["N", 0.6667, 0.1667, 0.4735], ["N", 0.8333, 0.5, 0.4735], ["N", 0.0, 0.8333, 0.4735], ["N", 1.0, 0.3333, 0.4735], ["Ga", 0.1667, 0.6667, 0.4318], ["Ga", 0.3333, 1.0, 0.4318], ["Ga", 0.1667, 0.1667, 0.4318], ["Ga", 0.3333, 0.5, 0.4318], ["Ga", 0.5, 0.8333, 0.4318], ["Ga", 0.5, 0.3333, 0.4318], ["Ga", 0.6667, 0.6667, 0.4318], ["Ga", 0.8333, 1.0, 0.4318], ["Ga", 0.6667, 0.1667, 0.4318], ["Ga", 0.8333, 0.5, 0.4318], ["Ga", 0.0, 0.8333, 0.4318], ["Ga", 1.0, 0.3333, 0.4318], ["N", 0.0, 0.5, 0.4182], ["N", 0.1667, 0.8333, 0.4182], ["N", 0.0, 0.0, 0.4182], ["N", 0.1667, 0.3333, 0.4182], ["N", 0.3333, 0.6667, 0.4182], ["N", 0.3333, 0.1667, 0.4182], ["N", 0.5, 0.5, 0.4182], ["N", 0.6667, 0.8333, 0.4182], ["N", 0.5, 0.0, 0.4182], ["N", 0.6667, 0.3333, 0.4182], ["N", 0.8333, 0.6667, 0.4182], ["N", 0.8333, 0.1667, 0.4182], ["Ga", 0.0, 0.5, 0.3765], ["Ga", 0.1667, 0.8333, 0.3765], ["Ga", 0.0, 0.0, 0.3765], ["Ga", 0.1667, 0.3333, 0.3765], ["Ga", 0.3333, 0.6667, 0.3765], ["Ga", 0.3333, 0.1667, 0.3765], ["Ga", 0.5, 0.5, 0.3765], ["Ga", 0.6667, 0.8333, 0.3765], ["Ga", 0.5, 0.0, 0.3765], ["Ga", 0.6667, 0.3333, 0.3765], ["Ga", 0.8333, 0.6667, 0.3765], ["Ga", 0.8333, 0.1667, 0.3765], ["N", 0.1667, 0.6667, 0.3629], ["N", 0.3333, 1.0, 0.3629], ["N", 0.1667, 0.1667, 0.3629], ["N", 0.3333, 0.5, 0.3629], ["N", 0.5, 0.8333, 0.3629], ["N", 0.5, 0.3333, 0.3629], ["N", 0.6667, 0.6667, 0.3629], ["N", 0.8333, 1.0, 0.3629], ["N", 0.6667, 0.1667, 0.3629], ["N", 0.8333, 0.5, 0.3629], ["N", 0.0, 0.8333, 0.3629], ["N", 1.0, 0.3333, 0.3629], ["H", 0.3333, 1.0, 0.3411], ["H", 0.1667, 0.1667, 0.3411], ["H", 0.3333, 0.5, 0.3411], ["H", 0.5, 0.8333, 0.3411], ["H", 0.6667, 0.6667, 0.3411], ["H", 0.6667, 0.1667, 0.3411], ["H", 0.8333, 0.5, 0.3411], ["H", 0.0, 0.8333, 0.3411], ["H", 1.0, 0.3333, 0.3411], ["Ga", 0.9989, 0.4987, 0.9997], ["Ga", 0.1719, 0.8318, 0.0003], ["Ga", 0.0024, 0.9991, 0.0018], ["Ga", 0.1688, 0.3298, 0.0016], ["Ga", 0.3318, 0.6601, 0.999], ["Ga", 0.3372, 0.1632, 0.0004], ["Ga", 0.5058, 0.4987, 0.9993], ["Ga", 0.6686, 0.83, 0.9984], ["Ga", 0.498, 0.9963, 0.9995], ["Ga", 0.6656, 0.3318, 0.0006], ["Ga", 0.8344, 0.6689, 0.9993], ["Ga", 0.8305, 0.1646, 0.001], ["N", 0.1676, 0.6628, 0.0134], ["N", 0.3355, 0.9961, 0.0146], ["N", 0.1694, 0.1646, 0.0146], ["N", 0.3361, 0.4978, 0.0135], ["N", 0.5002, 0.8291, 0.0122], ["N", 0.5009, 0.3315, 0.0142], ["N", 0.6698, 0.6678, 0.0136], ["N", 0.8332, 0.9982, 0.0136], ["N", 0.664, 0.1632, 0.0138], ["N", 0.8337, 0.5009, 0.0133], ["N", 0.0037, 0.8318, 0.0137], ["N", 0.0, 0.3316, 0.0134], ["Ga", 0.1671, 0.6663, 0.055], ["Ga", 0.3338, 0.9996, 0.0555], ["Ga", 0.1674, 0.1665, 0.0556], ["Ga", 0.3343, 0.5003, 0.055], ["Ga", 0.5001, 0.8328, 0.0544], ["Ga", 0.5, 0.3333, 0.0552], ["Ga", 0.6672, 0.6671, 0.0549], ["Ga", 0.8327, 0.9993, 0.0551], ["Ga", 0.6657, 0.166, 0.0553], ["Ga", 0.8334, 0.5006, 0.0549], ["Ga", 0.0005, 0.8326, 0.0552], ["Ga", 0.0001, 0.3334, 0.0552], ["N", 0.0, 0.5, 0.069], ["N", 0.1667, 0.8333, 0.069], ["N", 0.0, 0.0, 0.069], ["N", 0.1667, 0.3333, 0.069], ["N", 0.3333, 0.6667, 0.069], ["N", 0.3333, 0.1667, 0.069], ["N", 0.5, 0.5, 0.069], ["N", 0.6667, 0.8333, 0.069], ["N", 0.5, 0.0, 0.069], ["N", 0.6667, 0.3333, 0.069], ["N", 0.8333, 0.6667, 0.069], ["N", 0.8333, 0.1667, 0.069], ["Ga", 0.0, 0.5, 0.1107], ["Ga", 0.1667, 0.8333, 0.1107], ["Ga", 0.0, 0.0, 0.1107], ["Ga", 0.1667, 0.3333, 0.1107], ["Ga", 0.3333, 0.6667, 0.1107], ["Ga", 0.3333, 0.1667, 0.1107], ["Ga", 0.5, 0.5, 0.1107], ["Ga", 0.6667, 0.8333, 0.1107], ["Ga", 0.5, 0.0, 0.1107], ["Ga", 0.6667, 0.3333, 0.1107], ["Ga", 0.8333, 0.6667, 0.1107], ["Ga", 0.8333, 0.1667, 0.1107], ["N", 0.1667, 0.6667, 0.1243], ["N", 0.3333, 1.0, 0.1243], ["N", 0.1667, 0.1667, 0.1243], ["N", 0.3333, 0.5, 0.1243], ["N", 0.5, 0.8333, 0.1243], ["N", 0.5, 0.3333, 0.1243], ["N", 0.6667, 0.6667, 0.1243], ["N", 0.8333, 1.0, 0.1243], ["N", 0.6667, 0.1667, 0.1243], ["N", 0.8333, 0.5, 0.1243], ["N", 0.0, 0.8333, 0.1243], ["N", 1.0, 0.3333, 0.1243], ["Ga", 0.1667, 0.6667, 0.166], ["Ga", 0.3333, 1.0, 0.166], ["Ga", 0.1667, 0.1667, 0.166], ["Ga", 0.3333, 0.5, 0.166], ["Ga", 0.5, 0.8333, 0.166], ["Ga", 0.5, 0.3333, 0.166], ["Ga", 0.6667, 0.6667, 0.166], ["Ga", 0.8333, 1.0, 0.166], ["Ga", 0.6667, 0.1667, 0.166], ["Ga", 0.8333, 0.5, 0.166], ["Ga", 0.0, 0.8333, 0.166], ["Ga", 1.0, 0.3333, 0.166], ["N", 0.0, 0.5, 0.1797], ["N", 0.1667, 0.8333, 0.1797], ["N", 0.0, 0.0, 0.1797], ["N", 0.1667, 0.3333, 0.1797], ["N", 0.3333, 0.6667, 0.1797], ["N", 0.3333, 0.1667, 0.1797], ["N", 0.5, 0.5, 0.1797], ["N", 0.6667, 0.8333, 0.1797], ["N", 0.5, 0.0, 0.1797], ["N", 0.6667, 0.3333, 0.1797], ["N", 0.8333, 0.6667, 0.1797], ["N", 0.8333, 0.1667, 0.1797], ["Ga", 0.0, 0.5, 0.2214], ["Ga", 0.1667, 0.8333, 0.2214], ["Ga", 0.0, 0.0, 0.2214], ["Ga", 0.1667, 0.3333, 0.2214], ["Ga", 0.3333, 0.6667, 0.2214], ["Ga", 0.3333, 0.1667, 0.2214], ["Ga", 0.5, 0.5, 0.2214], ["Ga", 0.6667, 0.8333, 0.2214], ["Ga", 0.5, 0.0, 0.2214], ["Ga", 0.6667, 0.3333, 0.2214], ["Ga", 0.8333, 0.6667, 0.2214], ["Ga", 0.8333, 0.1667, 0.2214], ["N", 0.1667, 0.6667, 0.235], ["N", 0.3333, 1.0, 0.235], ["N", 0.1667, 0.1667, 0.235], ["N", 0.3333, 0.5, 0.235], ["N", 0.5, 0.8333, 0.235], ["N", 0.5, 0.3333, 0.235], ["N", 0.6667, 0.6667, 0.235], ["N", 0.8333, 1.0, 0.235], ["N", 0.6667, 0.1667, 0.235], ["N", 0.8333, 0.5, 0.235], ["N", 0.0, 0.8333, 0.235], ["N", 1.0, 0.3333, 0.235], ["H", 0.3333, 1.0, 0.2567], ["H", 0.1667, 0.1667, 0.2567], ["H", 0.3333, 0.5, 0.2567], ["H", 0.5, 0.8333, 0.2567], ["H", 0.6667, 0.6667, 0.2567], ["H", 0.6667, 0.1667, 0.2567], ["H", 0.8333, 0.5, 0.2567], ["H", 0.0, 0.8333, 0.2567], ["H", 1.0, 0.3333, 0.2567], ["Dy", 0.6492, 0.1657, 0.9337], ["Dy", 0.5554, 0.7186, 0.8149], ["O", 0.1595, 0.4834, 0.9051], ["O", 0.4266, 0.678, 0.6937], ["O", 0.4656, 0.1218, 0.9051], ["O", 0.2278, 0.0766, 0.794], ["O", 0.9479, 0.1239, 0.912], ["O", 0.755, 0.779, 0.687], ["Mg", 0.1638, 0.6621, 0.9396], ["O", 0.2691, 0.2461, 0.7434], ["Dy", 0.1073, 0.1256, 0.8832], ["Dy", 0.5, 0.8208, 0.9343], ["O", 0.3869, 0.9161, 0.7311], ["Mg", 0.0232, 0.8424, 0.9457], ["O", 0.6768, 0.7488, 0.8526], ["O", 0.643, 0.476, 0.9], ["Mg", 0.0357, 0.6936, 0.6632], ["O", 0.6786, 0.8458, 0.9587], ["O", 0.6707, 0.3729, 0.6382], ["O", 0.9249, 0.0874, 0.8514], ["Mg", 0.3131, 0.7438, 0.7122], ["Dy", 0.0804, 0.6931, 0.7678], ["O", 0.003, 0.9977, 0.9622], ["O", 0.0912, 0.8728, 0.7493], ["O", 0.265, 0.3018, 0.8568], ["O", 0.67, 0.9626, 0.7309], ["O", 0.5113, 0.1181, 0.7742], ["Mg", 0.8437, 0.1053, 0.7532], ["O", 0.2758, 0.8198, 0.79], ["O", 0.2833, 0.2714, 0.9125], ["O", 0.8552, 0.6767, 0.6387], ["Dy", 0.7745, 0.0398, 0.6764], ["O", 0.9765, 0.0359, 0.7513], ["O", 0.2428, 0.3131, 0.6885], ["O", 0.8407, 0.324, 0.907], ["O", 0.8505, 0.686, 0.9597], ["Mg", 0.1384, 0.1649, 0.7751], ["Dy", 0.1247, 0.8164, 0.8814], ["O", 0.1494, 0.3254, 0.6344], ["O", 0.0281, 0.3065, 0.7426], ["Mg", 0.7681, 0.0443, 0.8208], ["Mg", 0.136, 0.1676, 0.6567], ["O", 0.7874, 0.8784, 0.8006], ["O", 0.319, 0.8031, 0.905], ["O", 0.1345, 0.9703, 0.9135], ["O", 0.3008, 0.1432, 0.6395], ["Mg", 0.9972, 0.4938, 0.8886], ["O", 0.061, 0.5138, 0.6711], ["O", 0.7948, 0.7221, 0.7435], ["Dy", 0.6916, 0.683, 0.893], ["O", 0.4852, 0.5136, 0.6406], ["O", 0.8326, 0.5205, 0.6918], ["O", 0.3278, 0.1393, 0.9625], ["Dy", 0.3178, 0.9987, 0.6683], ["O", 0.9787, 0.072, 0.6903], ["Mg", 0.7543, 0.5357, 0.7303], ["Mg", 0.8433, 0.8415, 0.6498], ["O", 0.4809, 0.6483, 0.9045], ["Mg", 0.8467, 0.0081, 0.9458], ["Dy", 0.4944, 0.913, 0.7706], ["Dy", 0.9033, 0.8731, 0.8378], ["O", 0.3443, 0.61, 0.8405], ["O", 0.9926, 0.0062, 0.6352], ["Dy", 0.8061, 0.5068, 0.9354], ["O", 0.4624, 0.6726, 0.7668], ["O", 0.1863, 0.8225, 0.6369], ["O", 0.0102, 0.6453, 0.9131], ["Dy", 0.8334, 0.3578, 0.6599], ["Mg", 0.2925, 0.1985, 0.8265], ["O", 0.7798, 0.2237, 0.6969], ["Mg", 0.3962, 0.3155, 0.7105], ["Mg", 0.914, 0.853, 0.7738], ["O", 0.9975, 0.4963, 0.9601], ["O", 0.179, 0.8268, 0.9607], ["Mg", 0.3185, 0.6397, 0.8832], ["O", 0.0692, 0.5717, 0.8518], ["O", 0.1694, 0.3157, 0.9619], ["Dy", 0.6032, 0.7188, 0.7256], ["Dy", 0.1608, 0.4043, 0.8355], ["O", 0.2177, 0.3316, 0.799], ["Mg", 0.8113, 0.1253, 0.8817], ["Dy", 0.973, 0.4389, 0.717], ["Dy", 0.9628, 0.8842, 0.7137], ["O", 0.1147, 0.857, 0.6888], ["O", 0.8023, 0.1767, 0.7889], ["Dy", 0.0055, 0.325, 0.9367], ["O", 0.5209, 0.5057, 0.9612], ["O", 0.8231, 0.1782, 0.6385], ["Dy", 0.4854, 0.9984, 0.8698], ["O", 0.8956, 0.713, 0.8669], ["O", 0.171, 0.6021, 0.7354], ["Mg", 0.5585, 0.0724, 0.7106], ["O", 0.1126, 0.5148, 0.7953], ["O", 0.3433, 0.6752, 0.6351], ["O", 0.5558, 0.9053, 0.8155], ["O", 0.4588, 0.1949, 0.8439], ["Dy", 0.3159, 0.0586, 0.7506], ["O", 0.4229, 0.1521, 0.7058], ["O", 0.8827, 0.4902, 0.7522], ["O", 0.1294, 0.9908, 0.8512], ["Mg", 0.1034, 0.2085, 0.7189], ["Dy", 0.6602, 0.54, 0.6675], ["Mg", 0.2019, 0.9198, 0.8167], ["Dy", 0.3561, 0.4723, 0.9357], ["Mg", 0.2384, 0.6963, 0.8245], ["O", 0.4895, 0.9893, 0.9593], ["Dy", 0.454, 0.2938, 0.8853], ["O", 0.6775, 0.3304, 0.9617], ["O", 0.5713, 0.4981, 0.712], ["Mg", 0.4965, 0.7969, 0.6583], ["Mg", 0.1789, 0.1492, 0.9454], ["Mg", 0.9127, 0.5939, 0.8342], ["Mg", 0.3252, 0.9961, 0.9383], ["Dy", 0.2709, 0.4931, 0.6634], ["O", 0.3223, 0.645, 0.9589], ["O", 0.2856, 0.8614, 0.8482], ["O", 0.8225, 0.1599, 0.9612], ["O", 0.9898, 0.7646, 0.8068], ["Dy", 0.2391, 0.4782, 0.7638], ["O", 0.7964, 0.4268, 0.813], ["O", 0.514, 0.9717, 0.6726], ["O", 0.6389, 0.9929, 0.9041], ["Dy", 0.628, 0.2187, 0.8141], ["O", 0.6788, 0.8632, 0.6383], ["O", 0.6922, 0.1313, 0.8499], ["Mg", 0.9046, 0.3837, 0.7854]]}, "definitions": "The barrier for holes is the channel's valence edge less the insulator's, and that for electrons is the insulator's conduction edge less the channel's. By our own rule, the glass's valence edge passes over one filled level for every 20 anions, which in oxides usually puts it 0.2 to 0.7 eV under the highest, and with nitrogen can put it further. Its conduction edge passes over up to as many empty levels that are spread over fewer than ten atoms.", "run_times": ["r²SCAN and HSE06 on the channel's crystal in our DFT code (4 atoms): 11 s on 16 vCPUs (Intel Xeon).", "melt, quench and vibrations of the glass with PET-MAD, 6 runs (108 atoms): 1,722 to 2,283 s each on 4 vCPUs (AMD EPYC).", "r²SCAN relaxation of the glass in our DFT code, 6 runs (108 atoms): 106 to 347 s each on 16 vCPUs (AMD EPYC, Intel Xeon).", "levels of the glass in our DFT code, once with HSE06 and twice with dielectric-dependent PBE0, 6 runs (108 atoms): 247 to 714 s each on 16 vCPUs (AMD EPYC, Intel Xeon).", "melt and quench of the insulator on the channel with PET-MAD, 10 runs (294 atoms): 1,310 to 3,561 s each on 16 vCPUs (AMD EPYC).", "r²SCAN relaxation of the stack in our DFT code, 10 runs (384 atoms): 302 to 1,383 s each on 16 vCPUs (AMD EPYC, Intel Xeon)."]}